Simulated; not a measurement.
{"formula": "PdPtAuTe4", "space_group": "Imma", "property": "Mössbauer parameters", "of": {"nucleus": "197Au"}, "method": {"name": "r²SCAN+rVV10", "program": "dft", "known_error": "Those of linear gold(I) were 11 to 38% too small, and those of square-planar gold(III) up to 1.9 mm/s off, most of all where the measured one is near zero."}, "notes": ["Spin–orbit coupling is left out, which can move the gradients at and beside Pt, Au and Te. In our tests it moved some heavy elements' by next to nothing, and Bi's in Bi₂Se₃ by over half."], "values": {"sites": {"Au": {"isomer_shift_mm_per_s": null, "quadrupole_splitting_mm_per_s": 0.18, "Vzz_1e21_V_per_m2": 1.63, "asymmetry": 0.65, "Vzz_axis": "along a"}}}, "structure": {"cell": {"a": 7.933, "b": 8.066, "c": 11.467}, "sites": [["Pd", "4c", 0.25, 0.25, 0.25], ["Pt", "4a", 0, 0, 0], ["Au", "4e", 0, 0.25, 0.6312], ["Te", "8h", 0, 0.024, 0.2346], ["Te", "8i", 0.226, 0.25, 0.0132]], "relaxed_in": "r²SCAN+rVV10", "starting_structure": "a calculated one from the Alexandria database"}, "ground_state": {"method": "r²SCAN+rVV10", "program": "dft", "energy_above_hull_meV_per_atom": 67, "magnetic_order": "none"}, "notes_on_the_results": {"notes": ["The parameters are for atoms at rest. Velocities are for the γ ray of 77.3 keV. The splitting has the sign of eQVzz, for the ground level's tabulated quadrupole moment Q of +547 mb (Stone, IAEA, INDC(NDS)-0833, 2021).", "At Au the isomer shift comes out as +1.40 mm/s.", "At Au, a coarser mesh of k-points changes the quadrupole splitting by 0.01 mm/s.", "By Löwdin's projections in the DFT code, Au's d orbitals hold 9.72 electrons, and dxy + dx²−y² − (dxz + dyz)/2 − dz² is −0.01, with z along the axis of Vzz. These counts move charge from anions to cations, so they compare only between sites with like neighbours, and to about 0.03 electron. A positive imbalance makes Vzz more positive, but uneven p orbitals, which aren't counted, often outweigh it.", "The isomer shift is against a source in Pt, from the density at the nucleus by a straight line that is fitted to the measured shifts of 12 sites. It misses those by nearly a fifth of their range, so the shift isn't given as a value."]}, "run_times": {"this_property": ["r²SCAN+rVV10 single point with electric field gradients (14 atoms, 8×8×8 k-mesh): 3.6 min on 4 vCPUs (Intel Xeon).", "r²SCAN+rVV10 single point with electric field gradients on a coarser k-mesh as a check (14 atoms, 288 k-points): 40 s on 4 vCPUs (Intel Xeon).", "r²SCAN+rVV10 single point (14 atoms, 288 k-points): 28 s on 16 vCPUs (AMD EPYC).", "Together these used 25 vCPU-minutes."]}}